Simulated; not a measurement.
{"series": "Planar faults in zinc-blende BAs", "what_changes": "the fault or slip", "about": "These values are gathered from the members' own records, and the series may have further members that aren't given here. A pair of members is compared in the methods that have both. The methods disagree on it if two put it in opposite orders, each by more than any stated margin, and it's otherwise too close to tell if one is within that margin. Signs are counted likewise. A percentage is null where the mean size is within the margin. Agreement between methods doesn't show that they're right.", "quantities": [{"quantity": "the fault's energy, in mJ/m²", "methods_and_checks": [{"for": ["antiphase boundary on (1 1 0)", "antiphase boundary on (1 1 2)", "shifted antiphase boundary on (1 1 0)"], "about": "r²SCAN relaxed a member in our DFT code, with plane waves and PAW, and any other functional is a single point on that structure, scaled to its own volume but for HSE06 and TASK. Boundaries of this sort haven't been checked against measurements."}, {"for": ["coherent twin boundary on (1 1 1)", "extrinsic stacking fault on (1 1 1)", "inclusion of four hexagonally stacked layers on (1 1 1)", "intrinsic stacking fault on (1 1 1)", "twin lamella three spacings thick on (1 1 1)"], "about": "r²SCAN relaxed a member in our DFT code, with plane waves and PAW, and any other functional is a single point on that structure, scaled to its own volume but for HSE06 and TASK. Against measured intrinsic, I2 and single Shockley faults in 20 semiconductors, the median error was 10% (6 mJ/m²) in r²SCAN, 11% in HSE06, 18% in PBEsol and 29% in LDA. r²SCAN missed by a factor of 1.7 to 4.6 in ZnO, where it was low, and in GaN, InN, BeO, ZnS and ZnSe, where it was high. Other stackings' energies weren't checked."}], "members": [{"member": "antiphase boundary on (1 1 0)", "r2SCAN": 314.0, "HSE06": 332.0, "PBEsol": 284.0, "LDA": 301.0}, {"member": "antiphase boundary on (1 1 2)", "note": "In r²SCAN the cell's two band edges lie on different boundaries, so its narrowing of the gap is only an upper limit for either.", "r2SCAN": 746.0, "HSE06": 777.0, "PBEsol": 691.0, "LDA": 726.0}, {"member": "coherent twin boundary on (1 1 1)", "r2SCAN": 15.9, "HSE06": 14.4, "PBEsol": -0.3, "LDA": -1.0}, {"member": "extrinsic stacking fault on (1 1 1)", "r2SCAN": 37.0, "HSE06": 33.4, "PBEsol": 5.8, "LDA": 4.5}, {"member": "inclusion of four hexagonally stacked layers on (1 1 1)", "r2SCAN": 139.0, "HSE06": 129.0, "PBEsol": 85.6, "LDA": 86.7}, {"member": "intrinsic stacking fault on (1 1 1)", "r2SCAN": 58.8, "HSE06": 54.0, "PBEsol": 30.5, "LDA": 30.4}, {"member": "shifted antiphase boundary on (1 1 0)", "r2SCAN": 1546.0, "HSE06": 1542.0, "PBEsol": 1489.0, "LDA": 1569.0}, {"member": "twin lamella three spacings thick on (1 1 1)", "r2SCAN": 32.9, "HSE06": 29.7, "PBEsol": 0.8, "LDA": -0.7, "r2SCAN in VASP": 31.6}], "agreement": {"margin": 2.0, "all methods": {"on_each_member's_sign": {"agree": 6, "disagree": 0, "too_close_to_tell": 2}, "on_each_pair's_order": {"agree": 27, "disagree": 0, "too_close_to_tell": 1}}, "HSE06 against r2SCAN": {"on_each_member's_sign": {"agree": 8, "disagree": 0}, "on_each_pair's_order": {"agree": 28, "disagree": 0}, "mean_difference": 2.74, "mean_absolute_difference_as_percent_of_the_mean_size": 2.6, "mean_absolute_difference_in_changes_between_members_as_percent_of_their_mean_size": 2.7}, "PBEsol against r2SCAN": {"on_each_member's_sign": {"agree": 6, "disagree": 0, "too_close_to_tell": 2}, "on_each_pair's_order": {"agree": 27, "disagree": 0, "too_close_to_tell": 1}, "mean_difference": -37.9, "mean_absolute_difference_as_percent_of_the_mean_size": 10.5, "mean_absolute_difference_in_changes_between_members_as_percent_of_their_mean_size": 3.2}, "LDA against r2SCAN": {"on_each_member's_sign": {"agree": 6, "disagree": 0, "too_close_to_tell": 2}, "on_each_pair's_order": {"agree": 27, "disagree": 0, "too_close_to_tell": 1}, "mean_difference": -21.7, "mean_absolute_difference_as_percent_of_the_mean_size": 7.6, "mean_absolute_difference_in_changes_between_members_as_percent_of_their_mean_size": 4.5}}}, {"quantity": "the narrowing of the gap in the repeated cell, in eV", "methods_and_checks": ["Repeating the fault confines an edge that it doesn't bind, which lessens a narrowing or makes it negative. A lone fault has no such part. r²SCAN relaxed a member in our DFT code, with plane waves and PAW, and any other functional is a single point on that structure, scaled to its own volume but for HSE06 and TASK. Against 12 measured falls of an exciton's energy at stacking faults, HSE06's narrowing had a median error of 23% (0.03 eV). It was within 15% for six of seven faults in 4H-SiC and 78% too large for the (4,1) fault, and 31 to 52% too small in GaN, ZnO and GaAs. Other boundaries' levels weren't checked. Cells half as long again moved five narrowings by 0.02 eV (14%) on average, and more than doubled 3C-SiC's, which is polar."], "members": [{"member": "antiphase boundary on (1 1 0)", "HSE06": 0.328, "r2SCAN": 0.326, "TASK": 0.357}, {"member": "antiphase boundary on (1 1 2)", "note": "In r²SCAN the cell's two band edges lie on different boundaries, so its narrowing of the gap is only an upper limit for either.", "HSE06": 0.598, "r2SCAN": 0.58, "TASK": 0.628}, {"member": "coherent twin boundary on (1 1 1)", "HSE06": -0.026, "r2SCAN": -0.024, "TASK": -0.027}, {"member": "extrinsic stacking fault on (1 1 1)", "HSE06": 0.005, "r2SCAN": 0.005, "TASK": 0.004}, {"member": "inclusion of four hexagonally stacked layers on (1 1 1)", "HSE06": 0.072, "r2SCAN": 0.067, "TASK": 0.067}, {"member": "intrinsic stacking fault on (1 1 1)", "HSE06": 0.016, "r2SCAN": 0.016, "TASK": 0.015}, {"member": "shifted antiphase boundary on (1 1 0)", "HSE06": 0.147, "r2SCAN": 0.192, "TASK": 0.219}, {"member": "twin lamella three spacings thick on (1 1 1)", "HSE06": -0.008, "r2SCAN": -0.006, "TASK": -0.008}], "agreement": {"margin": 0.01, "all methods": {"on_each_member's_sign": {"agree": 6, "disagree": 0, "too_close_to_tell": 2}, "on_each_pair's_order": {"agree": 28, "disagree": 0}}, "r2SCAN against HSE06": {"on_each_member's_sign": {"agree": 6, "disagree": 0, "too_close_to_tell": 2}, "on_each_pair's_order": {"agree": 28, "disagree": 0}, "mean_difference": 0.003, "mean_absolute_difference_as_percent_of_the_mean_size": 6.2, "mean_absolute_difference_in_changes_between_members_as_percent_of_their_mean_size": 7.5}, "TASK against HSE06": {"on_each_member's_sign": {"agree": 6, "disagree": 0, "too_close_to_tell": 2}, "on_each_pair's_order": {"agree": 28, "disagree": 0}, "mean_difference": 0.0154, "mean_absolute_difference_as_percent_of_the_mean_size": 11.6, "mean_absolute_difference_in_changes_between_members_as_percent_of_their_mean_size": 12.0}}}]}